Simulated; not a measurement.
{"film": "amorphous In–Ga oxide (In:Ga = 1:1)", "defect": "one added H", "method": "Plane-wave PAW DFT in VASP 6.6.1, with the potentials In_d, Ga_d_GW, Zn, O and H, at 450 eV, in a periodic amorphous cell of about 72 metal atoms, made self-consistent at the one k-point (¼, ¼, ¼). Each run begins with a rough one in PBEsol, which in a charged cell gives a BRMIX warning, as it starts from neutral atoms. Every run is a single point at a structure that r²SCAN relaxed in our DFT code, in a cell that a learned potential had quenched. A defect's structure is a minimum from a search about one site. It needn't be the lowest there, nor its charge the stable one. The cell has one defect for about 100 O, and a uniform background cancels any charge. Its O are matched to the perfect film's by the least movement, which also names any vacant site, and a distance from the defect is from the nearest of that site and its H. r²SCAN and LAK are meta-GGAs, and HSE06 is a screened hybrid. A shift is a core electron's binding energy, as XPS sees it, less its element's mean in the perfect cell. An initial-state shift has no hole, and is that of the depth of r²SCAN's 1s level, for the metals too. A shift with the hole comes from the cost in total energy of taking an electron from one atom's O 1s, In 3d, Ga 2p or Zn 2p shell and out of the cell, while the valence electrons relax, without spin, and the atoms and the other core electrons are held. That cost less the 1s level's depth is set against its mean over eight O, or two atoms of that metal, drawn at random from the perfect cell, and the difference is added to the initial-state shift. A defect's cell is aligned with the perfect one on the levels of the half of the atoms that lie furthest from the defect. The atoms described are any hydroxyl's O, the nearest metal to any H on metal and, where electrons are trapped, the nearby metal or pair of metals whose spheres gain most s electrons in r²SCAN. Beside an H, those must also match the metals that hold the electrons in our DFT code. If that leaves no O or no metal, the most changed one is added, which is that within 4 Å whose 1s level the defect moves most, up or down. In, Ga and Zn count as bonded to O within 2.65, 2.35 and 2.5 Å, and to H within 2.45, 2.2 and 2.25, and H to O within 1.3.", "film's_making": "The film is modelled by 8 cubic, periodic and stoichiometric cells of 180 atoms, with no surface and no hydrogen of their own. A learned potential cooled each from a melt, at 10 K/ps from 1,900 to 700 K, at no pressure. r²SCAN relaxed the cells to zero pressure, though a cube keeps a shear stress of about 1 GPa, and aged them: it put a vacancy (neutral, and +2) or a proton at each O, or a hydride beside each metal atom, relaxed, undid that and relaxed again, and kept any form that was over 0.04 eV lower with no O–O or metal–metal bond. A wider search can still find lower ones. A sputtered or ALD film isn't made so, and its structure may differ.", "known_errors": "An initial-state shift can have the wrong sign beside a defect: in our first 450 or so defects, r²SCAN's hole added 0.4 to 1.0 eV at a hydroxyl, and took 0.3 to 1.0 eV from a metal with trapped electrons, 0.2 ± 0.1 from a hydride's metal and 0.1 ± 0.2 from an O beside a vacancy. Beside a charged defect that was alone, with no free carriers, the shifts would be roughly 0.2 eV higher for each positive charge and lower for each negative one, which can be 100% of them, and that isn't added. The few drawn atoms leave the zero of the shifts with a hole unsure by about 0.04 eV, or 8% of a shift of 0.5 eV. In five defects' cells, a cutoff of 600 eV or four k-points moved r²SCAN's shifts by at most 0.01 eV, or 2% of their mean size. Between gases, such shifts were within about 5% of those of PySCF with all electrons, though each metal had only two or three gases. No larger cell was tried, and no second code has repeated a film.", "lab_check": "Against hydroxyls' measured O 1s shifts in eight crystalline hydroxides and oxyhydroxides, r²SCAN's were 14% (0.16 eV) off on average, mostly too small, which passes our bar of 25%. LAK's and HSE06's were 12% off. In amorphous InGaZnO₄, ZnGa₂O₄ and ZnAl₂O₄, seven separations of O 1s from a metal's line, less the same in that metal's own oxide, were 92% (0.23 eV) off in r²SCAN, which misses that bar, though the sources themselves scatter by 0.1 to 0.3 eV. The shifts of metal–metal bonds in GaSe and InSe had the right sign and were 33% too small, but are too few for a test. No shift at a vacancy or a hydride was checked.", "series": "XPS shifts: added H atoms in amorphous In–Ga oxide (In:Ga = 1:1)", "cell": {"name": "cell 8, site 73", "atoms_with_no_defect": "In36 Ga36 O108", "side_Å": 13.16, "film's_density_g/cm³": 6.02}, "charge": "−1", "hydrogen_is": "H on metal", "atoms_within_4_Å_of_the_defect_or_described_below,_by_their_numbers_in_this_cell,_xyz_in_Å": "H 180: 0.00 0.00 0.00; Ga 46: 1.64 -0.15 0.47; Ga 45: 0.13 1.08 -1.68; O 84: 1.83 1.18 -0.90; O 92: -0.69 -0.45 -2.45; O 122: 1.29 0.50 2.21; O 98: -1.63 1.69 -1.18; O 96: 1.77 -1.98 0.34; O 73: -1.28 -1.97 1.67; In 16: -0.06 -3.05 0.33; In 35: -2.61 1.46 0.69; O 177: -1.51 1.34 2.43; In 27: 0.31 2.40 2.20; Ga 47: -2.49 0.04 -2.14; O 97: -3.26 -0.29 -0.33; O 143: 3.55 0.17 0.99; O 132: 0.17 2.61 -2.80", "about_this_form": ["This form came from a search for H on metal, which usually isn't the lowest at this charge: in r²SCAN a hydroxyl beside a metal–metal bond is often lower."], "atoms": [{"line": "O 1s of atom 84", "is": "the most changed O within 4 Å", "neighbours_(and_how_many_O_each_metal_has)": "Ga at 1.88 Å (4 O), Ga at 1.89 Å (5 O), Ga at 1.92 Å (4 O)", "from_the_defect_Å": 2.36, "in_the_perfect_film": "Ga at 1.86 Å (4 O), Ga at 1.87 Å (4 O), Ga at 1.99 Å (5 O)", "moved_from_there_Å": 0.18, "initial-state_shift_in_r²SCAN_eV": 0.26, "of_which_the_change_from_the_perfect_film_eV": -0.65, "shift_with_the_hole_eV": {"r²SCAN": 0.36, "LAK": 0.36, "HSE06": 0.34}}, {"line": "Ga 2p of atom 46", "is": "the nearest metal to an H on metal", "neighbours": "O at 1.84, 1.89, 1.92 and 2.01 Å; H at 1.71 Å; nearest metal Ga at 2.90 Å", "from_the_defect_Å": 1.71, "in_the_perfect_film": "O at 1.79, 1.84, 1.87 and 1.88 Å; nearest metal Ga at 3.03 Å", "moved_from_there_Å": 0.29, "initial-state_shift_in_r²SCAN_eV": -0.2, "of_which_the_change_from_the_perfect_film_eV": -0.38, "shift_with_the_hole_eV": {"r²SCAN": -0.29, "LAK": -0.32, "HSE06": -0.31}}], "other_atoms_within_4_Å": {"columns": "the atom (and its neighbours), its distance from the defect in Å, its initial-state shift in r²SCAN, and the change in that from the perfect film, in eV", "rows": ["Ga 45 (4 O and 1 H, was 4 O) 2.00 0.11 -0.10", "O 92 (InGa2) 2.58 -0.04 -0.24", "O 122 (InGa3, was InGa2) 2.61 0.16 -0.19", "O 98 (InGa3, was InGa2) 2.63 -0.04 0.13", "O 96 (InGa2) 2.68 -0.25 -0.20", "O 73 (In2Ga) 2.89 0.18 -0.03", "In 16 (5 O) 3.07 0.31 0.02", "In 35 (5 O) 3.07 -0.03 0.08", "O 177 (In3) 3.16 -0.23 0.07", "In 27 (5 O) 3.27 0.23 -0.04", "Ga 47 (5 O) 3.28 0.04 -0.07", "O 97 (In3Ga) 3.29 0.62 -0.01", "O 143 (Ga3) 3.69 0.21 -0.53", "O 132 (In2Ga2) 3.84 -0.30 -0.23"]}, "initial-state_shifts_in_r²SCAN_of_the_cell's_108_O": {"mean_change_from_the_perfect_film_of_the_10_within_4_Å_eV": -0.19, "greatest_eV": {"here": 0.89, "at_the_same_sites_in_the_perfect_film": 0.91}, "number_over_+0.8_eV": {"here": 2, "at_the_same_sites_in_the_perfect_film": 3}}, "rough_addition_to_the_shifts_beside_the_defect_if_it_were_alone,_with_no_background_or_free_carriers,_as_a_point_charge_in_the_film's_calculated_static_permittivity_eV": -0.2, "mean_seconds_for_one_hole_on_16_vCPUs,_with_the_last_two_starting_from_r²SCAN's_orbitals": {"the start in PBEsol": 238, "r²SCAN": 380, "LAK": 571, "HSE06": 2069}, "run_times": ["r²SCAN ground state, with core levels and field gradients, in VASP, 2 runs (180 to 181 atoms): 702 to 797 s each on 16 vCPUs (AMD EPYC).", "single points with a core hole in r²SCAN, then LAK, then HSE06, in VASP, 2 runs (181 atoms): 2,863 to 3,658 s each on 16 vCPUs (Intel Xeon).", "LAK ground state, with core levels and field gradients, in VASP (181 atoms): 1,030 s on 16 vCPUs (AMD EPYC).", "HSE06 ground state, with core levels and field gradients, in VASP (181 atoms): 3,659 s on 16 vCPUs (Intel Xeon)."]}